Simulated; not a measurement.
{"formula": "Ag2GaBO4", "space_group": "I-4", "property": "point defect", "of": {"defect": "Co on Ga's site"}, "method": {"name": "r²SCAN supercell at one k-point, searched from several starting structures in PBEsol, relaxed in VASP, given its energies by single points in our DFT code, corrected for its size, and set against HSE06's band edges", "program": "VASP 6.6.1 for the supercells' structures, with our DFT code for their energies, our DFT code for the band edges and the permittivity, and pydefect 0.10.1 for the correction", "known_error": "Twenty-nine levels of Ti to Cu, nearly all in tetrahedral semiconductors, were 0.2 eV from measured ones on average, but both in gaps of over 3.5 eV were 0.8 too high; formation energies were 0.5 eV off for Schottky and Frenkel pairs, nearly all in halides, and a like calculation of neutral oxygen vacancies was 0.8 eV off. All those tests but the oxygen vacancies' had VASP's energies for the supercells, and not our DFT code's. The cells weren't relaxed again in our DFT code, which would usually change the energies only slightly. A capture's relaxation and emission peak are more sensitive to that."}, "notes": ["Charges from +2 to −2 were calculated, in a supercell of 64 atoms whose images lie 9.8 Å apart. There, at one mean-value k-point, away from Γ, VASP relaxed 26 defect structures with PBEsol, and then, with r²SCAN, the best at each charge that the defect held. A relaxation stops, often at its first step in the second functional, once it is predicted to gain under 4 meV more in the first or 8 meV in the second, and that gain is counted. One that runs out of steps may have up to 50 meV left. The size correction (after Kumagai and Oba) uses a static permittivity of 10.7 to 11.7 by axis.", "An electron that might trap itself beside it wasn't sought. Only the nearest neighbours are listed, so longer bonds may be left out.", "The remaining notes are on the crystal's structure and ground state.", "r²SCAN puts Cu's and Ag's filled d levels too high, so such a compound's gap is typically 0.8 to 1.5 eV too narrow, and can close."], "caution": "Some of these results are doubtful; see the notes after them.", "structure": {"cell": {"a": 4.894, "c": 7.507}, "sites": [["Ag", "2a", 0, 0, 0], ["Ag", "2c", 0, 0.5, 0.25], ["Ga", "2b", 0, 0, 0.5], ["B", "2d", 0, 0.5, 0.75], ["O", "8g", 0.1277, 0.2842, 0.6385]], "relaxed_in": "r²SCAN", "starting_structure": "a calculated one from the Alexandria database"}, "values": {"host_band_gap_eV": 2.07, "stable_charges": [1, 0], "further_charges_may_be_stable": true, "transition_levels": [{"charges": "+1/0", "above_valence_band_eV": 0.96, "below_conduction_band_eV": 1.12}], "formation_energy_with_fermi_level_at_valence_band_top_eV": {"+2": 0.33, "+1": -0.36, "0": 0.6, "-1": 2.81}, "formation_energy_with_fermi_level_in_mid_gap_eV": 0.6, "growth_for_these_energies": {"chemical_potentials_from_elements_at_0_K_eV": {"Co": -3.24, "Ga": -4.94}, "in_equilibrium_with": ["the phases into which the crystal would decompose, in its place", "solid Ag₃B₅O₉ from the Materials Project", "solid AgGaO₂ from the Materials Project", "solid Ag₃O from the Materials Project", "solid AgBO₂ from the Materials Project", "solid AgCoO₂ from the Materials Project"]}, "unpaired_electrons": {"+1": 5, "0": 4}, "capture_of_a_carrier": {"charge_before": 1, "captures": "electron", "zero_phonon_line_eV": 1.11, "relaxation_energy_eV": 0.39, "mean_phonon_energy_meV": 86, "huang_rhys_factor": 4.5, "classical_barrier_to_nonradiative_capture_eV": 0.34, "emission_peak_if_radiative_eV": 0.73, "emission_width_at_300_K_eV": 0.45}}, "ground_state": {"method": "r²SCAN", "program": "our DFT code", "energy_above_hull_meV_per_atom": 77, "magnetic_order": "none"}, "notes_on_the_results": {"notes": ["Aligned by the mean electrostatic potential, HSE06's valence-band top lies 0.89 eV below r²SCAN's, and its conduction-band bottom 0.32 eV above r²SCAN's, whose gap is 0.87 eV with the supercell's settings. Unless it is said below, a deep level stays put while those edges move, so its depth changes by that edge's shift.", "The formation energies and levels are from single points in our DFT code with r²SCAN, at the same k-point, on the structures that VASP relaxed: the perfect cell's and the defect's at charges of +2, +1, 0, −1 and −2. The elements' energies are our DFT code's too, as the chemical potentials are. The structures, the spins, the orbitals that decide which states count and the relaxation that follows a capture are VASP's. So are r²SCAN's own gap and band edges above.", "No negative state was found to be stable in the gap (though the crossing (0/−1) lies only 0.14 eV inside the conduction band).", "At a charge of 0, with four unpaired electrons and 74% of the atoms' spin on one Co, it has 4 O at 1.87 Å, where Ga had 4 O at 1.85 Å. At a charge of +1, with five unpaired electrons and 61% of the atoms' spin on one Co, it has 4 O at 1.84 Å, where Ga had 4 O at 1.85 Å.", "By these energies the crystal can't form from O₂ at 1000 K and 1 bar (−1.10 eV for O), so, of the growths that its competing phases allow, the one that needs the least of that gas is taken, whether or not it is the best. These energies put the crystal 77 meV per atom above its competing phases of other formulas, so it is taken as level with them, which narrows the chemical potentials' range or fixes them.", "At a charge of +1 the defect can capture an electron from the conduction-band bottom, which frees 1.11 eV. The atoms then move, by 1.2 amu^½ Å in mass-weighted distance, and give 0.39 eV to phonons, so the emission peaks at 0.73 eV. Of that relaxation, 0.26 eV is the correction for the cell's size, mostly for the ions' polarisation beyond it. The motion and its forces are only those within the cell. By the forces that set off that motion, the phonons' mean energy is 86 meV, and so the Huang–Rhys factor is 4.5. That makes the band 0.43 eV wide at half its height in the cold, and 0.45 eV at 300 K. The two states' parabolas cross 0.34 eV up, which is the classical barrier to capture without light. Any error in HSE06's gap passes into these energies. Stiff modes rule the phonons' mean energy, so the Huang–Rhys factor is a lower bound. This isn't the light of a transition within Co's own d or f shells, which wasn't calculated. In our tests in GaN, this method's emission peaks were 0.15 to 0.9 eV too low.", "Where Co has a partly filled d or f shell, its levels are less sure, since r²SCAN misplaces such a shell. At a charge of +2 a state with four unpaired electrons lay lowest in PBEsol, but had some of its charge in a band. So the one that was kept, with no unpaired electrons, may be an excited state, and that charge more stable than it seems.", "With the Fermi level at the valence-band top, the formation energy is 7.80 eV at a charge of −2. By these runs that charge is never stable, and in a larger cell the defect may not keep it.", "With the Fermi level less than 0.36 eV above the valence-band top its energy is below zero, so it would form until it had pushed the Fermi level back. No growth is in equilibrium with so unstable a crystal. Its own atoms' chemical potentials are on average 0.08 eV higher than those that are used, and one element's may be many times that, which would shift the formation energies, but not the levels."]}, "run_times": {"this_property": ["Our DFT code, r²SCAN single point, 7 runs: from 5 s (8 atoms, 5×5×5 k-mesh) to 39 s (64 atoms, 1 k-point, spin-polarised, charged cell) on 4 vCPUs (Intel Xeon), summing to 3.2 min.", "Our DFT code, HSE06 single point with band energies (8 atoms, 6×6×6 k-mesh, bands at 2 k-points): 30 s on 16 vCPUs (AMD EPYC).", "Our DFT code, r²SCAN single point with band energies (8 atoms, 6×6×6 k-mesh, bands at 4 k-points): 11 s on 4 vCPUs (Intel Xeon Platinum 8175M).", "Our DFT code, r²SCAN DFPT Γ-point phonons, permittivity and Born charges with their ground state (8 atoms, 245 k-points, further k-points of its own for the field's response): 1.9 min on 4 vCPUs (Intel Xeon 6975P-C).", "pydefect, finite-size charge corrections, 28 runs: 1 to 3 s each on 4 vCPUs (AMD EPYC), summing to 57 s.", "Its runs, timed or not, include those on the perfect crystal, and any on an element, but not those behind its hull of competing phases."]}}